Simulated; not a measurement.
{"formula": "CaLa3Ru", "space_group": "Cm", "property": "orbital make-up of the electronic states", "method": {"name": "r²SCAN, with Löwdin's projections of the states", "program": "our DFT code", "known_error": "In our tests on 61 crystals, our DFT code and VASP agreed within 0.05 eV on a centre and 1 point on a share nine times in ten, but another choice of orbitals often changes a share by 10 to 60% of itself, and typically moves a centre by 0.1 eV, or by 0.3 for an early metal's d and 0.7 for a metal's p."}, "notes": ["Our DFT code projects the states on free atoms' orbitals, made orthogonal by Löwdin's method, and our own script averages over energy, so counts and shares are approximate.", "A shell's centre is the mean energy of the middle 80% of its filled states, over all its element's atoms, and its marks are the means around their 10% and 90% points. Its count includes its share of the bonds, so a formally empty shell has one too.", "Energies are from the Fermi level, and states are counted down to −12 eV, or −17 for La 5d. A shell may have gaps between its marks, so its centre is a mean and needn't be a level. Weight in a distant band can pull a mark far out, and the centre too.", "Densities of states are of both spins, and are converged to about 5%, except beside narrow peaks and in dips. Those at the Fermi level are averaged over about 0.1 eV, so beside a steep edge they take in its tail.", "The rest of the states lies in shells that aren't named, such as most elements' outer s, or in no orbital, as between the atoms. Most metals' empty p shells aren't projected on, so their neighbours' counts and shares take in part of that weight.", "The empty d shell of Ca is projected on for the shares, and not for the counts.", "The d shells of Ca and La are wide enough to take in part of the neighbours' states, so their weight in the filled states and at the Fermi level can be too high.", "The f shell of La is empty in the free atom, so its count is mixed in from other states, and its weight in the filled states and at the Fermi level depends much on the projection."], "structure": {"cell": {"a": 13.886, "b": 8.008, "c": 6.932, "beta": 109.2}, "sites": [["Ca", "2a", 0, 0, 0], ["Ca", "2a", 0.246, 0, 0.4882], ["La", "2a", 0.4987, 0, 0.9817], ["La", "2a", 0.7485, 0, 0.4918], ["La", "4b", 0.248, 0.2577, 0.9894], ["La", "4b", 0.4959, 0.2519, 0.4932], ["Ru", "2a", 0.6127, 0, 0.7279], ["Ru", "2a", 0.8797, 0, 0.2901]], "relaxed_in": "r²SCAN", "starting_structure": "a calculated one from the Alexandria database"}, "values": {"filled_shells": {"La 5d": {"electrons_per_atom": 2.2, "centre_eV": -1.54, "lower_mark_eV": -3.0, "upper_mark_eV": -0.3}, "La 4f": {"electrons_per_atom": 0.2, "centre_eV": -1.77, "lower_mark_eV": -2.8, "upper_mark_eV": -0.3}, "Ru 4d": {"electrons_per_atom": 7.4, "centre_eV": -2.55, "lower_mark_eV": -3.1, "upper_mark_eV": -1.6}}, "states_at_the_fermi_level_per_eV_per_atom": 0.89, "mean_states_per_eV_per_atom_in_ranges_from_the_fermi_level": {"−1.5 to 0 eV": 0.84, "−0.3 to 0 eV": 0.75, "0 to 0.3 eV": 1.48, "0 to 1.5 eV": 1.67}, "shares_at_the_fermi_level_percent": {"La 5d": 66, "Ca 3d": 9, "La 4f": 6, "Ru 4d": 4, "the rest": 16}, "states_at_the_fermi_level_per_eV_per_atom_of_its_element": {"Ca 3d": 0.4, "La 5d": 0.98, "La 4f": 0.086, "Ru 4d": 0.17}}, "ground_state": {"method": "r²SCAN", "program": "our DFT code", "energy_above_hull_meV_per_atom": 42, "magnetic_order": "none"}, "notes_on_the_results": {"notes": ["Within 1.5 eV of the Fermi level the density of states, per eV and atom and averaged over about 0.1 eV, is highest (1.97) at +1.10 eV. Within 1.5 eV of the Fermi level it is lowest (0.71) at −0.30 eV."]}, "run_times": {"this_property": ["Our DFT code, r²SCAN single point with density of states, 2 runs (10 atoms, 6×6×6 k-mesh, 10×10×10 k-mesh for the density of states): 2.5 to 6.1 min each on 16 vCPUs (Intel Xeon).", "Of these, the runs added for the analysis of the shells (methods run: r²SCAN) used 40 vCPU-minutes.", "Of these, the runs added for the analysis of the Fermi level (methods run: r²SCAN) used 98 vCPU-minutes.", "A calculation may also rest on runs that weren't added for it."]}}